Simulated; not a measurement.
{"formula": "Ba2AgIn4Ga3", "space_group": "P-4m2", "property": "optical response and colour of a metal", "method": {"name": "r²SCAN", "program": "dft", "known_error": "In our tests on 21 metals, its reflectance near 633 nm missed the measured one by 4 percentage points in the median, but by 19 to 28 in copper, TiN and AuAl₂, and in an earlier test by 38 in VN."}, "notes": ["The spectrum is that of independent particles, without local fields or spin–orbit coupling. The free electrons' damping isn't calculated, but taken as 0.1 eV. The transitions between bands are smeared by 0.1 eV, and their lifetimes, which would smooth peaks and dips, are left out.", "A reflectance is a flat surface's at normal incidence, and the colour is that of its mirror reflection in daylight. They and ε are means over polarisations. The film is free-standing and has that mean ε, and the sunlight is AM1.5G. The sphere is far smaller than the wavelength, and a value for a range is a mean over photon energy.", "The lowest plasmon is taken as the first energy at which ε₁ rises through zero with an ε₂ under 2, or under 5 if that zero is sharp. The strongest peak of energy loss can lie far higher. Over 8 eV ε₁ often grazes zero, so the plasmon can be many eV wide, and another zero could have counted. Its energy hasn't been tested against measurement."], "structure": {"cell": {"a": 4.776, "c": 11.559}, "sites": [["Ba", "2g", 0, 0.5, 0.2481], ["Ag", "1a", 0, 0, 0], ["In", "1c", 0.5, 0.5, 0.5], ["In", "1d", 0, 0, 0.5], ["In", "2g", 0, 0.5, 0.8736], ["Ga", "1b", 0.5, 0.5, 0], ["Ga", "2g", 0, 0.5, 0.6361]], "relaxed_in": "r²SCAN", "starting_structure": "a calculated one from the Alexandria database"}, "values": {"unscreened_plasma_energy_of_free_electrons_eV": 3.87, "least_unscreened_plasma_energy_over_polarisations_eV": 2.74, "polarisation_of_plasmon_and_onset": "across c", "lowest_plasmon_eV": 10.94, "interband_onset_eV": null, "reflectance_percent": {"450 nm": 60, "550 nm": 58, "633 nm": 61, "650 nm": 62}, "permittivity_at_633_nm": {"ε1": -5.5, "ε2": 24}, "interband_ε2": {"0.5 eV": 66, "0.75 eV": 31, "1 eV": 26, "1.25 eV": 22, "1.5 eV": 25, "2 eV": 23, "3 eV": 14, "5 eV": 4.9}, "plasmonic_quality_−ε1/ε2_at_633_nm": 0.23, "colour_CIELAB": {"L*": 81, "a*": 2, "b*": -1, "C*": 2}, "sunlight_absorbed_by_an_opaque_piece_percent": 39, "daylight_through_a_10_nm_film_percent": 20, "width_of_hyperbolic_range_eV": 0.0, "absorption_of_a_small_sphere_in_water_um2_per_um3": {"400 to 700 nm": 14, "700 to 1350 nm": 5.4}, "mean_interband_ε2_from_800_to_2500_nm": 30}, "ground_state": {"method": "r²SCAN", "program": "dft", "energy_above_hull_meV_per_atom": 28, "magnetic_order": "none"}, "notes_on_the_results": {"notes": ["The free electrons' plasma energy is 3.87 eV (4.3 across c and 2.7 along c). The plasmon is given for light polarised across c, where the crystal conducts best. That polarisation's ε₁ first rises through zero at 1.23 eV, but with an ε₂ of 21 that is too damped to count as a plasmon. The lowest zero that is sharp, or has little loss, is the plasmon at 10.94 eV.", "Up to 8 eV, the mean ε₂ of the transitions between bands has a local peak of 31 at 1.8 eV. For light polarised across c, the ε₂ of the transitions between bands is already over 1 at 0.3 eV, the lowest energy that is looked at, so no onset is given. A clear window, in which it stays under 1 just above the plasmon, is looked for only where the plasmon lies under 5 eV.", "At 633 nm, depending on the polarisation, it reflects 63% across c and 56% along c, a contrast of 7 points.", "The absorption of a small sphere of it in water has no strong, clear peak between 0.5 and 5 eV, but rises to 108 μm² per μm³ by 5 eV. The sphere's plasmon needs ε₁ near −3.5 and a small ε₂.", "From 1.55 eV to 1.75 eV, ε₁ is negative for one polarisation and positive for another, and that is the widest of several such stretches. But to count as hyperbolic it has to be larger in size than ε₂ in both, and no such range is 0.05 eV wide. Within that stretch it comes nearest at 1.75 eV, where ε is 0.65 + 35i across c and −0.33 + 24i along c."]}, "run_times": {"this_property": ["r²SCAN single point with independent-particle optics (10 atoms, 256 k-points, 128-point k-mesh for the optics, 149 bands, k·p interpolation between the k-points): 2.1 min on 4 vCPUs (AMD EPYC)."]}}